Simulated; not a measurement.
{"formula": "SiO2", "space_group": "C2/m", "property": "orbital make-up of the electronic states", "method": {"name": "r²SCAN, with Löwdin's projections of the states", "program": "our DFT code", "known_error": "In our tests on 61 crystals, our DFT code and VASP agreed within 0.05 eV on a centre and 1 point on a share nine times in ten, but another choice of orbitals often changes a share by 10 to 60% of itself, and typically moves a centre by 0.1 eV, or by 0.3 for an early metal's d and 0.7 for a metal's p."}, "notes": ["Our DFT code projects the states on free atoms' orbitals, made orthogonal by Löwdin's method, and our own script averages over energy, so counts and shares are approximate.", "A shell's centre is the mean energy of the middle 80% of its filled states, over all its element's atoms, and its marks are the means around their 10% and 90% points. Its count includes its share of the bonds, so a formally empty shell has one too.", "What a shell has below the lowest energy that is counted, as in the 2s bands of N, O and F, is left out, so its count can be short.", "Energies are from the valence-band top, and states are counted down to −12 eV. A shell may have gaps between its marks, so its centre is a mean and needn't be a level. Weight in a distant band can pull a mark far out, and the centre too.", "The shares of the highest filled and the lowest empty state are means over any states that are degenerate with them. Those within 0.3 eV can differ, since a flatter band nearby can outweigh that state.", "The remaining notes are on the crystal's structure and ground state.", "A real form can lie above another if it is made at high pressure or temperature. DFT can also misrank two forms, as r²SCAN puts rutile above anatase, and hcp Co above bcc.", "The gap in r²SCAN is typically 20 to 30% too narrow, by our tests."], "caution": "Some of these results are doubtful; see the notes after them.", "structure": {"cell": {"a": 10.447, "b": 15.105, "c": 8.938, "beta": 105.59}, "sites": [["Si", "8j", 0.0976, 0.1023, 0.3108], ["Si", "8j", 0.148, 0.2557, 0.1051], ["Si", "8j", 0.1958, 0.1025, 0.6702], ["O", "4e", 0.25, 0.25, 0], ["O", "4g", 0, 0.2745, 0], ["O", "4i", 0.1197, 0, 0.2728], ["O", "4i", 0.2373, 0, 0.7037], ["O", "8j", 0.0591, 0.122, 0.7166], ["O", "8j", 0.1541, 0.163, 0.1961], ["O", "8j", 0.1761, 0.1241, 0.4886], ["O", "8j", 0.1886, 0.3358, 0.228]], "relaxed_in": "r²SCAN", "starting_structure": "a measured one from the Crystallography Open Database"}, "values": {"filled_shells": {"Si 3p": {"electrons_per_atom": 0.9, "centre_eV": -4.64, "lower_mark_eV": -6.9, "upper_mark_eV": -1.8}, "O 2p": {"electrons_per_atom": 5.2, "centre_eV": -2.78, "lower_mark_eV": -6.8, "upper_mark_eV": -0.5}}, "shares_within_0.3_eV_of_the_valence_band_top_percent": {"O 2p": 99, "the rest": 1}, "shares_within_0.3_eV_of_the_conduction_band_bottom_percent": {"Si 3p": 9, "O 2p": 6, "the rest": 85}, "shares_of_the_highest_filled_state_percent": {"O 2p": 100}, "shares_of_the_lowest_empty_state_percent": {"O 2p": 4, "Si 3p": 2, "the rest": 94}}, "ground_state": {"method": "r²SCAN", "program": "our DFT code", "energy_above_hull_meV_per_atom": 21, "magnetic_order": "none"}, "notes_on_the_results": {"notes": ["The rest of the states lies in shells that aren't named, such as most elements' outer s, or in no orbital, as between the atoms. At the conduction-band bottom it is so large that the named shells are a poor description.", "The remaining notes are on the crystal's structure and ground state.", "The crystal lies 21 meV per atom above another structure of this formula, a measured one (COD 9005017) in space group P3_221."]}, "run_times": {"this_property": ["Our DFT code, r²SCAN single point with density of states (36 atoms, 3×3×3 k-mesh, 7×7×7 k-mesh for the density of states): 1.7 min on 16 vCPUs (AMD EPYC)."]}}